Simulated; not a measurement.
{"formula": "CaMgPt2P2", "space_group": "Pmc2_1", "property": "relaxed structure and formation energy", "method": {"name": "r²SCAN", "program": "our DFT code", "known_error": "On compounds other than oxides and halides in our tests, it missed measured formation enthalpies by 0.06 eV per atom and volumes by 1.6% on average. Its competing phases and elements may have used any of our builds. Put on one zero, their energies agreed within 0.13 meV per atom in nine of ten, but about one magnetic run in fifty ended in another state."}, "notes": ["A learned potential took the relaxation's first steps, and DFT finished it. No distortion of lower symmetry was looked for, except any that an order of spins or orbitals brings, so the crystal may be unstable against one.", "The values with spin–orbit coupling rest on a further run, with no atom moved. All the others leave it out. In our tests on six compounds, our DFT code and VASP differed by 0.01 eV per atom on average in the coupling's effect on the formation energy.", "The hull is built from a list of measured and predicted phases of these elements, in the same method. Most of those were relaxed by a learned potential and then loosely by DFT, which in a few left the potential's cell as it was.", "In our tests the cohesive energies of 22 transition metals missed by 0.4 eV per atom on average, and a compound carries its elements' errors in proportion.", "The states at the Fermi level are averaged over about 0.1 eV.", "A label such as Pt1 counts that element's sites, in the structure's order.", "Our list of phases has no other structure of this formula, so none was compared."], "values": {"formation_energy_eV_per_atom": -1.076, "energy_above_hull_meV_per_atom": 2, "cohesive_energy_eV_per_atom": 4.73, "band_gap_eV": 0.0, "states_at_fermi_level_per_eV_per_atom": 0.16, "unenhanced_sommerfeld_coefficient_mJ_per_K2_per_mol_of_atoms": 0.39, "density_g_per_cm3": 7.82, "volume_Å3_per_atom": 18.29, "magnetic_order": "none", "formation_energy_with_spin_orbit_eV_per_atom": -1.06, "band_gap_with_spin_orbit_eV": 0.0, "states_at_fermi_level_with_spin_orbit_per_eV_per_atom": 0.17, "dimensions_of_bonding": 3, "is_polar": true, "nearest_neighbours_Å": {"Pt–P": 2.29, "Mg–P": 2.87, "Ca–P": 2.91}, "neighbours": {"Ca": "6 P (2 at 2.91, 2 at 2.95 and 2 at 3.05 Å) [CaP₆ trigonal prism]", "Mg": "4 P (2 at 2.87 and 2 at 2.93 Å) and 4 Pt (2 at 2.88 and 2 at 2.91 Å)", "Pt1": "3 P (1 at 2.29, 1 at 2.31 and 1 at 2.38 Å), 1 Pt at 2.78 Å and 2 Mg at 2.88 Å", "Pt2": "3 P (1 at 2.30, 1 at 2.35 and 1 at 2.41 Å), 1 Pt at 2.78 Å and 2 Mg at 2.91 Å", "P1": "3 Pt (1 at 2.29, 1 at 2.30 and 1 at 2.31 Å) and 4 Ca (2 at 2.91 and 2 at 2.95 Å)", "P2": "3 Pt (1 at 2.35, 1 at 2.38 and 1 at 2.41 Å), 4 Mg (2 at 2.87 and 2 at 2.93 Å) and 2 Ca at 3.05 Å"}, "shortest_distances_of_other_pairs_Å": {"Ca–Pt": 3.15, "Mg–Mg": 3.51, "Ca–Mg": 3.62, "Ca–Ca": 3.91}, "lowest_mixture_of_other_formulas": [{"formula": "CaPtP", "space_group": "Pmc2_1", "share_of_atoms": 0.333, "formation_energy_eV_per_atom": -1.29, "structure_is_from": "the Materials Project"}, {"formula": "CaPt4P6", "space_group": "C2/c", "share_of_atoms": 0.306, "formation_energy_eV_per_atom": -0.937, "structure_is_by_analogy": true}, {"formula": "MgPt", "space_group": "P4/mmm", "share_of_atoms": 0.222, "formation_energy_eV_per_atom": -0.912, "structure_is_by_analogy": true}, {"formula": "CaMg2P2", "space_group": "P-3m1", "share_of_atoms": 0.139, "formation_energy_eV_per_atom": -1.145, "structure_is_by_analogy": true}], "energy_above_that_mixture_meV_per_atom": 2}, "structure": {"cell": {"a": 4.146, "b": 8.279, "c": 6.394}, "sites": [["Ca", "2a", 0, 0.1363, 0], ["Mg", "2a", 0, 0.413, 0.4386], ["Pt", "2b", 0.5, 0.1779, 0.3662], ["Pt", "2b", 0.5, 0.3428, 0.7443], ["P", "2b", 0.5, 0.0672, 0.6941], ["P", "2b", 0.5, 0.3911, 0.1158]], "relaxed_in": "r²SCAN", "before_relaxation": {"source": "a calculated one, made by putting other elements into a structure from the Materials Project or the Crystallography Open Database and relaxing it with the learned potential PET-OMat", "space_group": "Pmc2_1", "cell": {"a": 4.162, "b": 8.376, "c": 6.407}, "sites": [["Ca", "2a", 0, 0.1359, 0], ["Mg", "2a", 0, 0.4152, 0.4366], ["Pt", "2b", 0.5, 0.1816, 0.3667], ["Pt", "2b", 0.5, 0.343, 0.7435], ["P", "2b", 0.5, 0.0658, 0.696], ["P", "2b", 0.5, 0.3921, 0.1151]]}}, "notes_on_the_results": {"notes": ["Through its 6 P, Ca shares faces with 2 Ca, edges with 2 Ca, 2 Mg and 6 Pt, and corners with 4 Ca (Ca–P–Ca 154°), 4 Mg and 6 Pt. Through its 4 P, Mg shares edges with 2 Ca, 4 Mg and 2 Pt, and corners with 4 Ca, 4 Mg (Mg–P–Mg 139°) and 8 Pt. Through its 3 P, Pt1 shares edges with 4 Ca, and corners with 2 Ca, 4 Mg and 6 Pt (Pt–P–Pt 74 to 144°). Through its 3 P, Pt2 shares edges with 2 Ca and 2 Mg, and corners with 4 Ca, 4 Mg and 6 Pt (Pt–P–Pt 74 to 144°).", "The formation energy is relative to fcc Ca, hcp Mg, fcc Pt and black P (measured enthalpies usually start from red P or else from white P, which lies higher).", "No lower state came from starting with parallel spins.", "Its electrons could fill whole bands, but these overlap the next by at least 0.83 eV."]}, "run_times": {"relaxation_and_ground_state": ["The learned potential PET-MAD, first guess at the structure, which DFT may not use (12 atoms): 16 s on 4 vCPUs (AMD EPYC).", "Our DFT code, r²SCAN single point, 5 runs (12 atoms): from 20 s (144 k-points, light settings) to 57 s (400 k-points) on 4 vCPUs (AMD EPYC), summing to 2.7 min.", "Our DFT code, r²SCAN relaxation (12 atoms, 200 k-points, 6 steps): 17 s on 16 vCPUs (AMD EPYC).", "Our DFT code, r²SCAN single point with band energies (12 atoms, 200 k-points, bands at 197 k-points): 19 s on 16 vCPUs (AMD EPYC).", "Our DFT code, r²SCAN single point with density of states (12 atoms, 108 k-points, 864-point k-mesh for the density of states): 21 s on 16 vCPUs (AMD EPYC).", "Our DFT code, r²SCAN+SOC single point with density of states (12 atoms, 108 k-points, 864-point k-mesh for the density of states): 48 s on 16 vCPUs (AMD EPYC).", "Together these used 40 vCPU-minutes."]}}